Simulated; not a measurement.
{"formula": "Sc2Ir5GaSi2", "space_group": "P4/mbm", "property": "relaxed structure and formation energy", "method": {"name": "r²SCAN", "program": "our DFT code", "known_error": "On alloys and other crystals with few anions or none in our tests, it missed measured formation enthalpies by 0.05 eV per atom and volumes by 1.5% on average. Its competing phases and elements may have used any of our builds. Put on one zero, their energies agreed within 0.13 meV per atom in nine of ten, but about one magnetic run in fifty ended in another state."}, "notes": ["A learned potential took the relaxation's first steps, and DFT finished it. No distortion of lower symmetry was looked for, except any that an order of spins or orbitals brings, so the crystal may be unstable against one.", "The values with spin–orbit coupling rest on a further run, with no atom moved. All the others leave it out. In our tests on six compounds, our DFT code and VASP differed by 0.01 eV per atom on average in the coupling's effect on the formation energy.", "The hull is built from a list of measured and predicted phases of these elements, in the same method. Most of those were relaxed by a learned potential and then loosely by DFT, which in a few left the potential's cell as it was.", "In our tests the cohesive energies of 22 transition metals missed by 0.4 eV per atom on average, and a compound carries its elements' errors in proportion.", "The states at the Fermi level are averaged over about 0.1 eV.", "A label such as Ir1 counts that element's sites, in the structure's order.", "The formation energy is relative to hcp Sc (ferromagnetic in r²SCAN, unlike the real metal; the moments lower that metal by about 40 meV per Sc atom), fcc Ir, α-Ga and diamond Si.", "Our list of phases has no other structure of this formula, so none was compared."], "values": {"formation_energy_eV_per_atom": -0.938, "energy_above_hull_meV_per_atom": 17, "cohesive_energy_eV_per_atom": 6.52, "band_gap_eV": 0.0, "states_at_fermi_level_per_eV_per_atom": 0.28, "unenhanced_sommerfeld_coefficient_mJ_per_K2_per_mol_of_atoms": 0.65, "density_g_per_cm3": 12.94, "volume_Å3_per_atom": 15.1, "magnetic_order": "none", "formation_energy_with_spin_orbit_eV_per_atom": -0.914, "band_gap_with_spin_orbit_eV": 0.0, "states_at_fermi_level_with_spin_orbit_per_eV_per_atom": 0.26, "dimensions_of_bonding": 3, "is_polar": false, "nearest_neighbours_Å": {"Ir–Si": 2.38, "Sc–Si": 2.65, "Ir–Ga": 2.68}, "neighbours": {"Sc": "3 Si (1 at 2.65 and 2 at 2.84 Å), 10 Ir (2 at 2.87, 4 at 2.98 and 4 at 3.07 Å) and 2 Sc at 3.44 Å", "Ir1": "4 Si at 2.40 Å, 4 Ir at 2.82 Å and 4 Sc at 2.87 Å", "Ir2": "2 Si at 2.38 Å (93° apart), 2 Ga at 2.68 Å, 4 Ir (1 at 2.82, 2 at 2.90 and 1 at 2.95 Å) and 4 Sc (2 at 2.98 and 2 at 3.07 Å)", "Ga": "8 Ir at 2.68 Å [cube]", "Si": "6 Ir (4 at 2.38 and 2 at 2.40 Å) and 3 Sc (1 at 2.65 and 2 at 2.84 Å)"}, "shortest_distances_of_other_pairs_Å": {"Si–Si": 3.36, "Ga–Ga": 3.44, "Sc–Ga": 3.46, "Ga–Si": 3.69}, "lowest_mixture_of_other_formulas": [{"formula": "Sc3Ir7Si4", "space_group": "C2/m", "share_of_atoms": 0.467, "formation_energy_eV_per_atom": -1.044, "structure_is_by_analogy": true}, {"formula": "ScIr2Ga", "space_group": "Fm-3m", "share_of_atoms": 0.289, "formation_energy_eV_per_atom": -0.872, "structure_is_from": "the Materials Project"}, {"formula": "Sc5Ir19Si12", "space_group": "P-62m", "share_of_atoms": 0.2, "formation_energy_eV_per_atom": -0.964, "structure_is_by_analogy": true}, {"formula": "Ir3Ga5", "space_group": "P-4n2", "share_of_atoms": 0.044, "formation_energy_eV_per_atom": -0.517, "structure_is_from": "the Materials Project"}], "energy_above_that_mixture_meV_per_atom": 17}, "structure": {"cell": {"a": 9.368, "c": 3.441}, "sites": [["Sc", "4g", 0.1732, 0.6732, 0], ["Ir", "2c", 0, 0.5, 0.5], ["Ir", "8j", 0.0699, 0.2072, 0.5], ["Ga", "2a", 0, 0, 0], ["Si", "4g", 0.3733, 0.8733, 0]], "relaxed_in": "r²SCAN", "before_relaxation": {"source": "a calculated one from the Alexandria database", "space_group": "P4/mbm", "cell": {"a": 9.419, "c": 3.48}, "sites": [["Sc", "4g", 0.1729, 0.6729, 0], ["Ir", "2c", 0, 0.5, 0.5], ["Ir", "8j", 0.0694, 0.207, 0.5], ["Ga", "2a", 0, 0, 0], ["Si", "4g", 0.3728, 0.8728, 0]]}}, "notes_on_the_results": {"notes": ["The relaxed crystal is itself among the listed phases, one from Alexandria.", "No lower state came from starting with parallel spins.", "Its electrons could fill whole bands, but these overlap the next by at least 1.93 eV."]}, "run_times": {"relaxation_and_ground_state": ["The learned potential PET-MAD, first guess at the structure, which DFT may not use (20 atoms): 12 s on 4 vCPUs (Intel Xeon).", "Our DFT code, r²SCAN single point, 4 runs (20 atoms): from 18 s (108 k-points, light settings) to 39 s (108 k-points, spin-polarised, light settings) on 4 vCPUs (Intel Xeon), summing to 2.1 min.", "Our DFT code, r²SCAN single point (20 atoms, 288 k-points): 16 s on 16 vCPUs (Intel Xeon).", "Our DFT code, r²SCAN relaxation, 2 runs (20 atoms, 4 steps): 14 s (288 k-points) and 15 s (126 k-points) on 16 vCPUs.", "Our DFT code, r²SCAN single point with band energies (20 atoms, 144 k-points, bands at 102 k-points): 21 s on 16 vCPUs (Intel Xeon).", "Our DFT code, r²SCAN single point with density of states (20 atoms, 81 k-points, 648-point k-mesh for the density of states): 15 s on 16 vCPUs (Intel Xeon).", "Our DFT code, r²SCAN+SOC single point with density of states (20 atoms, 81 k-points, 648-point k-mesh for the density of states): 62 s on 16 vCPUs (Intel Xeon).", "Together these used 47 vCPU-minutes."]}}